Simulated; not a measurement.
{"formula": "CaCr2F10", "space_group": "C2", "property": "electronic permittivity and Born charges", "method": {"name": "HSE06 perturbation theory, with the ions held, on the structure from r²SCAN+U (U = 1 eV on Cr), in its magnetic order", "program": "dft", "known_error": "In our tests of HSE06 on 15 magnetic insulators, beside four in which it gave no value or didn't finish, the electronic permittivity was typically 6% from the measured one, and no crystal's mean error was much over 10%, except in two compounds of Eu, whose values were 20 and 51% too high."}, "notes": ["The indices and the reflectance, at normal incidence, hold well below the gap and above the vibrations, and the polarisability is by Clausius and Mossotti's relation. A single permittivity is a mean over directions, and the single index and the reflectance follow from the mean electronic permittivity. The principal indices are listed lowest first, and the birefringence is their spread.", "Tensors have x along a and y in the plane of a and b, and a Born tensor is that of the atom at its site's listed position, with a row for each direction of the field. An element's sites are numbered in the structure's order.", "The remaining notes are on the crystal's structure and ground state.", "In our tests on five chlorides and bromides, the gap in r²SCAN with a U was up to 1.5 eV too narrow. We have tested no fluoride, whose gap may be several eV too narrow.", "r²SCAN+U can choose the wrong magnetic order, or give one to a crystal that really has none."], "caution": "Some of these results are doubtful; see the notes after them.", "structure": {"cell": {"a": 8.908, "b": 6.437, "c": 7.423, "beta": 115.53}, "sites": [["Ca", "2a", 0, 0, 0], ["Cr", "4c", 0.0048, 0.4572, 0.2552], ["F", "2a", 0, 0.3811, 0], ["F", "2b", 0, 0.5247, 0.5], ["F", "4c", 0.0124, 0.73, 0.2022], ["F", "4c", 0.0238, 0.1833, 0.7296], ["F", "4c", 0.2188, 0.4362, 0.3683], ["F", "4c", 0.2235, 0.4834, 0.8688]], "relaxed_in": "r²SCAN+U (U = 1 eV on Cr)", "starting_structure": "a calculated one from the Materials Project"}, "values": {"electronic_permittivity": 2.23, "refractive_index": 1.49, "principal_refractive_indices": [1.468, 1.503, 1.506], "birefringence": 0.039, "reflectance_below_the_gap": 0.039, "electronic_polarisability_Å3_per_formula_unit": 13.3, "electronic_permittivity_tensor": [[2.25, 0, 0.04], [0, 2.26, 0], [0.04, 0, 2.17]], "born_charges_e": [{"site": "Ca", "mean": 2.67, "tensor": [[2.74, 0, 0.2], [0, 3.03, 0], [0.23, 0, 2.25]]}, {"site": "Cr", "mean": 4.05, "tensor": [[4.05, -0.08, -0.01], [0.14, 4.0, -0.13], [-0.03, 0.2, 4.09]]}, {"site": "F1", "mean": -1.16, "tensor": [[-0.74, 0, 0.84], [0, -0.66, 0], [0.78, 0, -2.07]]}, {"site": "F2", "mean": -1.2, "tensor": [[-0.83, 0, 0.97], [0, -0.36, 0], [1.03, 0, -2.4]]}, {"site": "F3", "mean": -1.14, "tensor": [[-0.62, -0.31, 0.09], [-0.28, -2.07, 0.51], [0.08, 0.45, -0.74]]}, {"site": "F4", "mean": -1.02, "tensor": [[-0.6, 0.11, 0.04], [0.04, -1.8, 0.21], [0.07, 0.09, -0.66]]}, {"site": "F5", "mean": -0.84, "tensor": [[-1.35, 0.09, -0.43], [0.03, -0.5, 0.03], [-0.46, 0.04, -0.69]]}, {"site": "F6", "mean": -1.2, "tensor": [[-2.06, -0.15, -0.7], [-0.09, -0.64, -0.07], [-0.68, -0.06, -0.89]]}]}, "ground_state": {"method": "r²SCAN+U", "program": "dft", "energy_above_hull_meV_per_atom": 12, "magnetic_order": "antiferromagnetic"}, "notes_on_the_results": {"notes": ["Where the gap without exact exchange is narrow or closed, as it is here, HSE06's electronic permittivity can be far off.", "The structure's stability wasn't tested in HSE06. In r²SCAN+U a vibration at Γ is imaginary, at 37i cm⁻¹."]}, "run_times": {"this_property": ["HSE06 single point (13 atoms, 48 k-points, spin-polarised): 6.3 min on 16 vCPUs (AMD EPYC).", "HSE06 DFPT permittivity and Born charges with their ground state (13 atoms, 48 k-points, further k-points of its own for the field's response, spin-polarised): 5.4 min on 32 vCPUs (AMD EPYC).", "Together these used 4.6 vCPU-hours."]}}